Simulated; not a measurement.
{"title": "The binding of Co–C pairs in Cu", "host": {"structure": "face-centred cubic", "space_group": "Fm-3m (225)", "sites_in_the_supercell": 108, "its_shortest_side_Å": 10.7}, "method": "Plane-wave PAW DFT in VASP 6.6.1, at 0 K and with no zero-point energy, in one periodic supercell of the ideal crystal. The learned potential PET-MAD proposed starts, and r²SCAN relaxed them. PBEsol and RPBE are single points on those structures, scaled to each one's own volume, and might themselves prefer others. All three share r²SCAN's corrections for a denser k-mesh and for elastic images. Relaxations were at a fixed lattice, at 420 eV on a 2×2×2 shifted mesh. The pairs' began shaken, and any symmetry that they nearly ended with was then made exact. The guests' values are from final single points at 500 eV, on a 4×4×4 shifted mesh, with Gaussian smearing of 0.2 eV extrapolated to none. The denser mesh is 6×6×6 shifted, with r²SCAN's density held, so VASP warns of its stress and forces, which aren't used. The potential relaxed 33 placings of the pair, and r²SCAN 3 of those: the nearest few, and the potential's lowest. So a lower form, or a bound one further apart, can have been missed. Sites are compared without the correction for images, with a replaced atom going to the bulk. Alone, Co was relaxed with spin. The pairs were relaxed with spin, from one set of starting moments. A run with spin began with a few cycles of PBEsol+U, which aren't meant to converge, so that its moments started full. No value has a U.", "definitions": "A binding energy is the total energy of the two lone guests' cells, less that of the pair's cell and the perfect one, so it's positive where they attract. It's corrected for each cell's elastic energy with its periodic images, by point dipoles in an anisotropic continuum, from r²SCAN's stresses and stiffness in all three methods. Each guest is on the site that r²SCAN found lowest for it alone, of those listed as tried, and may shift in a pair. Only the lowest place of each sort is given, and another, such as a second kind of void, can lie within 0.03 eV. The host lacks only the atoms that the guests replace. No further vacancy, antisite or third guest takes part, and nothing precipitates, though any of those may lie far lower. Spins are collinear, with no spin–orbit coupling. A relaxation volume is that by which the free crystal would swell, and a moment is that in the atom's own sphere. A guest's neighbours are the host's atoms up to 0.35 Å beyond its nearest. A lone guest's offset of under 0.1 Å from its site may only be left from a shaken start.", "lab_check": "Pairs of a substitutional and an interstitial guest missed our mark against measurements. For O with Ti, V and Ta in Nb, r²SCAN binds too weakly by 0.19, 0.14 and 0.24 eV (27, 25 and 80%), so its mean error is 37% of their mean binding, where the mark was 30%. The signs and the order are right. Those measurements (Lauf and Altstetter, Acta Metall. 27, 1979) rest on a model of trapping in alloys of a few per cent. No other host, and no interstitial but O, was checked.", "known_errors": "The cell's size is probably the largest error. Going from 108 to 256 atoms moved r²SCAN's binding energy of the closest pair by 0.004 eV (2%) for Al–Al in Cu and 0.005 (10%) for Cu–Cu in Al, but by 0.08 (48%) for Ti–O in Al, whose greatest fell by 0.06 (60%). So one of under about 0.1 eV may be the cell's, even where the methods agree. Relaxing at the coarser settings can leave 0.02 eV, which is 20% of a weak binding of 0.1 eV. In five cases, denser meshes moved r²SCAN's by up to 0.024 eV (at most 14% of a case's largest), and the other two methods', with the shared correction, by up to 0.04 (at most 42%). In two, a higher cutoff with harder datasets moved them by up to 0.008 eV (5%). Those tests moved a lone guest's relaxation volume by up to 1.3 Å³ (20%). A harder search with the same potential, from another seed, found no lower pair in 6 of 6 cases. All these tests were in Al or Cu, but for one of the self-consistent mesh in Mo. Halving the smearing moves a binding energy by 0.005 eV on average (5% of a weak one), and by up to 0.025. No second code has repeated these values.", "host's_volume_per_atom_Å³": {"r²SCAN": 11.39, "PBEsol": 11.31, "RPBE": 12.41}, "lone_guests_in_r²SCAN": {"Co": {"site": "in place of Cu", "neighbours_Å": "12 Cu at 2.53", "off_its_site_Å": 0.0, "Bader_charge": 0.2, "moment_μB": 1.87, "relaxation_volume_Å³": 0.6, "principal_elastic_dipoles_eV": [0.6, 0.6, 0.6]}, "C": {"site": "between the sites", "other_sites_tried_eV_above_it": {"off-centre in a vacancy of Cu": 0.98}, "neighbours_Å": "6 Cu at 1.91", "Bader_charge": -0.93, "relaxation_volume_Å³": 9.6, "principal_elastic_dipoles_eV": [9.8, 9.8, 9.8]}}, "pairs": [{"distance_Å": 1.77, "binding_energy_eV": {"r²SCAN": 0.554, "PBEsol": 1.001, "RPBE": 0.882}, "of_which_the_corrections_eV": {"for_images": -0.005, "to_the_densest_mesh": -0.03}, "r²SCAN": {"shared_neighbours": 4, "change_in_relaxation_volume_Å³": -1.8, "host's_largest_move_Å": 0.13, "Co": {"neighbours_Å": "4 Cu at 2.49, 4 Cu at 2.56, 4 Cu at 2.69", "off_its_site_Å": 0.09, "Bader_charge": 0.23, "moment_μB": 1.16}, "C": {"neighbours_Å": "4 Cu at 1.92, 1 Cu at 1.95", "Bader_charge": -0.91, "moment_μB": -0.02}}}, {"distance_Å": 3.11, "binding_energy_eV": {"r²SCAN": -0.036, "PBEsol": -0.01, "RPBE": -0.023}, "of_which_the_corrections_eV": {"for_images": 0.002, "to_the_densest_mesh": -0.006}, "r²SCAN": {"shared_neighbours": 3, "change_in_relaxation_volume_Å³": -0.1, "host's_largest_move_Å": 0.13, "Co": {"neighbours_Å": "3 Cu at 2.52, 6 Cu at 2.55, 3 Cu at 2.56", "off_its_site_Å": 0.03, "Bader_charge": 0.22, "moment_μB": 1.89}, "C": {"neighbours_Å": "6 Cu at 1.91", "Bader_charge": -0.93, "moment_μB": 0.01}}}, {"distance_Å": 4.03, "binding_energy_eV": {"r²SCAN": 0.005, "PBEsol": 0.027, "RPBE": 0.022}, "of_which_the_corrections_eV": {"for_images": 0.002, "to_the_densest_mesh": -0.007}, "r²SCAN": {"shared_neighbours": 1, "change_in_relaxation_volume_Å³": -0.1, "host's_largest_move_Å": 0.12, "Co": {"neighbours_Å": "1 Cu at 2.48, 1 Cu at 2.51, 2 Cu at 2.52, 3 Cu at 2.53, 1 Cu at 2.54, 2 Cu at 2.55, 2 Cu at 2.56", "off_its_site_Å": 0.03, "Bader_charge": 0.19, "moment_μB": 1.87}, "C": {"neighbours_Å": "6 Cu at 1.91", "Bader_charge": -0.93, "moment_μB": 0.0}}}], "greatest_binding_energy_of_these_eV": {"r²SCAN": 0.554, "PBEsol": 1.001, "RPBE": 0.882}, "the_methods'_agreement": {"the_closest_form": "attracts in r²SCAN, PBEsol and RPBE", "each_method's_lowest_form": "attracts in r²SCAN, PBEsol and RPBE", "methods_that_prefer_another_form_than_r²SCAN's_by_over_0.02_eV": "none"}, "pairing_constant": {"about": "The number of pairs over the product of the lone guests' numbers, all three counted per host atom, in a dilute solution at equilibrium. It's summed over the listed forms that bind, each by its number of orientations, and has no vibrational or magnetic entropy, so it's good only to an order of magnitude at best. It's less sure where a lone guest rattles on its site, as F does in Cu, whose 24 orientations could as well count as one. The guests may not move fast enough to reach it.", "log10_at_100_°C": {"r²SCAN": 8.3, "PBEsol": 14.3, "RPBE": 12.7}, "log10_at_400_°C": {"r²SCAN": 4.9, "PBEsol": 8.3, "RPBE": 7.4}}, "atoms_near_r²SCAN's_lowest_pair_Å": "Co 0.00 0.00 0.00; C 0.00 0.00 1.77; Cu 1.92 0.00 1.88; Cu -1.92 0.00 1.88; Cu 0.00 1.92 1.88; Cu 0.00 -1.92 1.88; Cu 0.00 0.00 3.71; Cu 1.80 0.00 -1.71; Cu -1.80 0.00 -1.71; Cu 0.00 1.80 -1.71; Cu 0.00 -1.80 -1.71; Cu 1.81 1.81 0.06; Cu -1.81 1.81 0.06; Cu 1.81 -1.81 0.06; Cu -1.81 -1.81 0.06; Cu 1.81 1.81 3.68; Cu -1.81 1.81 3.68; Cu 1.81 -1.81 3.68; Cu -1.81 -1.81 3.68", "doubts": ["Some of these results are doubtful; see the notes after them."], "notes_on_the_results": {"doubts": ["The methods' moments differ by over 1 μB in the pair at 1.77 Å. r²SCAN tends to overstate moments in metals, but any of them may also have missed its lowest state."]}, "run_times": ["a reference's energy against its size, by r²SCAN in VASP (1 atoms): 138 s on 32 vCPUs (AMD EPYC).", "a reference's energy against its size, by PBEsol in VASP (1 atoms): 50 s on 32 vCPUs (AMD EPYC).", "a reference's energy against its size, by RPBE in VASP (1 atoms): 55 s on 32 vCPUs (AMD EPYC).", "a relaxation by r²SCAN at the quick settings, in VASP, 9 runs (108 to 109 atoms): 539 to 5,103 s each on 32 vCPUs (AMD EPYC, Intel Xeon).", "the strained host, for its stiffness, by r²SCAN in VASP, 6 runs (1 atoms): 391 to 592 s each on 32 vCPUs (AMD EPYC).", "tests of the perfect cell for a distortion and a moment, by r²SCAN in VASP (108 atoms): 4,659 s on 32 vCPUs (AMD EPYC).", "a single point by r²SCAN at the final settings, and on a denser mesh with its density held, in VASP, 9 runs (108 to 109 atoms): 1,331 to 20,024 s each on 32 vCPUs (AMD EPYC, Intel Xeon).", "a search with the learned potential PET-MAD, 6 runs: 32 to 161 s each on 8 vCPUs (AMD EPYC, Intel Xeon).", "a single point by PBEsol at the final settings, in VASP, 6 runs (108 to 109 atoms): 366 to 7,645 s each on 32 vCPUs (AMD EPYC, Intel Xeon).", "a single point by RPBE at the final settings, in VASP, 6 runs (108 to 109 atoms): 449 to 8,783 s each on 32 vCPUs (AMD EPYC, Intel Xeon)."]}